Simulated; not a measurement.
{"formula": "GdYCF2", "space_group": "P3m1", "property": "magnetic ground state among collinear orders", "method": {"name": "r²SCAN", "program": "dft", "known_error": "On compounds whose moments are Gd's in our tests, it told rightly whether a magnet has a net moment or is an antiferromagnet in 74 of 88, and gave a net moment to 14 of the 68 antiferromagnets. Its competing phases and elements may have used any of our builds. Put on one zero, their energies agreed within 0.13 meV per atom in nine of ten, but about one magnetic run in fifty ended in another state."}, "notes": ["The moments are spins alone, and a site's is that within a sphere whose radius is about 0.4 of its atom's shortest bond.", "The gap in r²SCAN is typically 20 to 30% too narrow, by our tests.", "The nearest spins form triangles, whose three spins can't all be opposed. So a non-collinear order, which this search leaves out, may be lower."], "caution": "Some of these results are doubtful; see the notes after them.", "structure": {"cell": {"a": 3.693, "c": 6.382}, "sites": [["Gd", "1a", 0, 0, 0], ["Y", "1b", "1/3", "2/3", 0.4287], ["C", "1c", "2/3", "1/3", 0.213], ["F", "1a", 0, 0, 0.5916], ["F", "1b", "1/3", "2/3", 0.8167]], "relaxed_in": "r²SCAN", "starting_structure": "a calculated one from the Open Quantum Materials Database"}, "values": {"magnetic_order": "antiferromagnetic", "kind_of_order_is_decided_in_this_method": true, "net_moment_μB_per_formula_unit": 0.0, "site_moments_μB": {"Gd": [6.91, -6.91]}, "list_of_orders": [{"order": "the ground state's order (spins opposed in 2/3 of the Gd–Gd pairs at 3.69 Å and half at 6.39 Å)", "energy_meV_per_magnetic_atom": -1.3}, {"order": "spins opposed in 2/3 of the Gd–Gd pairs at 3.69 Å and 3/4 at 6.39 Å", "energy_meV_per_magnetic_atom": -1.3}, {"order": "spins opposed in 2/3 of the Gd–Gd pairs at 3.69 Å and 1/4 at 6.39 Å", "energy_meV_per_magnetic_atom": -1.1}, {"order": "spins opposed in none of the Gd–Gd pairs at 3.69 Å and 1/4 at 6.39 Å", "energy_meV_per_magnetic_atom": 0.0}, {"order": "parallel spins", "energy_meV_per_magnetic_atom": 0}]}, "ground_state": {"method": "r²SCAN", "program": "dft", "energy_above_hull_meV_per_atom": 1}, "notes_on_the_results": {"notes": ["By their coarse meshes of k-points, the list's energies can be several meV off.", "Spins are opposed in 2/3 of the Gd–Gd pairs at 3.69 Å. The spins form alternating (100) layers, 3.2 Å apart.", "This is the lowest state found from six collinear starts. The list's distances and energies, per Gd, are from rougher runs with fewer k-points, on the structure relaxed from parallel spins. With the full k-points, and relaxed only where that promised a gain, this state lies 1.1 meV per Gd below parallel spins. Relaxing this order promised next to no gain, so its structure is the one to which the parallel start relaxed."]}}